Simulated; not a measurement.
{"formula": "CuIrF6", "space_group": "P-1", "property": "Mössbauer parameters", "of": {"nucleus": "193Ir"}, "method": {"name": "r²SCAN", "program": "dft", "known_error": "These runs use the DFT code's usual PAW data, as the ground state did."}, "notes": ["The hyperfine field rests on the calculated magnetic order, leaves out its orbital and dipolar parts, which can be as large, and isn't given as a value. It has hardly been tested at this nucleus, and may be several times off.", "Spin–orbit coupling is left out, which can move the gradients at and beside Ir. In our tests it moved some heavy elements' by next to nothing, and Bi's in Bi₂Se₃ by over half.", "The gradients are those of the magnetic state, whose order, uneven filling of the orbitals or slight distortion can give a site a gradient or an asymmetry that the structure's symmetry forbids.", "The gradient at Ir depends on how its open d shell is filled, which spin–orbit coupling, left out here, can change. In our tests on four salts of Fe with nearly degenerate d orbitals, the splittings were mostly 1.6 to 3 times too large.", "The remaining notes are on the crystal's structure and ground state.", "The magnetic orders were compared without spin–orbit coupling, which is strong on Ir, and can change which is lowest.", "r²SCAN+U can choose the wrong magnetic order, or give one to a crystal that really has none.", "Where Cu is beyond divalent, the gap and the moments can be false: r²SCAN with a U gave both to LaCuO₃, whose films are paramagnetic metals (Wang et al., arXiv:2504.07369, 2025).", "With a U, an order of the d orbitals can distort a crystal far more than it really does."], "caution": "The crystal's structure or ground state is in some doubt; see the notes after the results.", "values": {"sites": {"Ir": {"isomer_shift_mm_per_s": -1.81, "quadrupole_splitting_mm_per_s": -4.48, "Vzz_1e21_V_per_m2": -28.6, "asymmetry": 0.3, "Vzz_axis": "towards a neighbouring F", "contact_hyperfine_field_T": null}}}, "structure": {"cell": {"a": 4.856, "b": 5.008, "c": 5.35, "alpha": 62.74, "beta": 65.23, "gamma": 61.19}, "sites": [["Cu", "1a", 0, 0, 0], ["Ir", "1h", 0.5, 0.5, 0.5], ["F", "2i", 0.113, 0.4019, 0.7399], ["F", "2i", 0.2462, 0.9043, 0.2467], ["F", "2i", 0.4179, 0.7322, 0.7417]], "relaxed_in": "r²SCAN+U (U = 3 eV on Cu)", "starting_structure": "a calculated one, made by putting other elements into a structure from the Materials Project or the Crystallography Open Database and relaxing it with the learned potential PET-OMat"}, "ground_state": {"method": "r²SCAN+U", "program": "dft", "energy_above_hull_meV_per_atom": 0, "magnetic_order": "ferromagnetic", "kind_of_order_is_decided_in_this_method": false}, "notes_on_the_results": {"notes": ["The parameters are for atoms at rest. Velocities are for the γ ray of 73 keV. They are calculated without the U, on the structure and in the magnetic order that r²SCAN+U gave. The splitting has the sign of eQVzz, for the ground level's tabulated quadrupole moment Q of +751 mb (Stone, IAEA, INDC(NDS)-0833, 2021).", "At Ir the calculation gives a contact hyperfine field of −42.3 T, counted as positive along the crystal's net spin moment.", "By Löwdin's projections in the DFT code, Ir's d orbitals hold 6.69 electrons, and dxy + dx²−y² − (dxz + dyz)/2 − dz² is −0.53, with z along the axis of Vzz. These counts move charge from anions to cations, so they compare only between sites with like neighbours, and to about 0.03 electron. A positive imbalance makes Vzz more positive, but uneven p orbitals, which aren't counted, often outweigh it.", "The isomer shift is against Ir metal, from the density at the nucleus by a straight line that is fitted to the measured shifts of 7 sites. So few sites make the known error itself unsure, and five of them are complex ions, which we calculated in salts of our own choice.", "The remaining notes are on the crystal's structure and ground state.", "The crystal's relaxation began in space group R-3 with 8 atoms in the primitive cell, and didn't keep that symmetry.", "The magnetic order is undecided, since the lowest states are too close to rank with confidence.", "The gap depends on the order: in r²SCAN+U and on the same k-points, another state, with opposed spins and no net moment, has a gap that is 0.13 eV wider.", "The electrons with a U may settle in several states, and this is the lowest that a search found in this cell.", "The crystal has moments on Ir, which has no U, and in our tests on such compounds the gap in r²SCAN+U was typically a third of HSE06's.", "We don't give the band gap with spin–orbit coupling, which is in doubt."]}, "run_times": {"this_property": ["r²SCAN single point with electric field gradients (8 atoms, 448 k-points, spin-polarised): 2.2 min on 4 vCPUs (Intel Xeon).", "r²SCAN single point (8 atoms, 100 k-points, spin-polarised): 17 s on 4 vCPUs (AMD EPYC).", "r²SCAN single point, 2 runs (8 atoms, 448 k-points, spin-polarised): 32 to 38 s each on 16 vCPUs (AMD EPYC).", "Together these used 29 vCPU-minutes."]}}